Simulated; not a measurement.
{"formula": "Mn7SiO12", "space_group": "I4_1/acd", "property": "the elastic constants, and the bulk, shear and Young's moduli", "method": {"name": "small strains, starting from the crystal as relaxed in rVV10", "program": "VASP 6.6.1", "run_in": "rVV10", "as_run": ["VASP strained the relaxed crystal, in rVV10."], "in_general": "The cell is strained slightly along each independent direction, its atoms are relaxed, and the elastic constants are read from the stresses, in the ground state's own method and magnetic order. The moduli are Hill's means for a dense polycrystal at 0 K. They say how a perfect crystal gives at first, and nothing of when it yields or breaks. Our DFT code, VASP or ABINIT gives the forces and stresses, and our own scripts fit the constants to them. Outside our DFT code they also relax the atoms, and they correct VASP's stress for its cutoff."}, "notes": ["VASP strained the relaxed crystal, in rVV10."], "values": {"bulk_modulus_in_GPa": null, "shear_modulus_in_GPa": null, "Young's_modulus_in_GPa": null}, "structure": {"origin_choice": 2, "cell": {"a": 9.541, "c": 18.787}, "sites": [["Mn", "8b", 0, 0.25, 0.125], ["Mn", "16c", 0, 0, 0], ["Mn", "16e", 0.0346, 0, 0.25], ["Mn", "16f", 0.2316, 0.4816, 0.125], ["Si", "8a", 0, 0.25, 0.375], ["O", "32g", 0.0734, 0.1308, 0.9256], ["O", "32g", 0.0981, 0.1017, 0.6935], ["O", "32g", 0.147, 0.0697, 0.0563]], "relaxed_in": "rVV10", "starting_structure": "a measured one from the Crystallography Open Database"}, "notes_on_the_results": {"notes": ["Stiffness: no result. A strained cell's calculation didn't finish."]}, "run_times": {"this_calculation": ["The learned potential PET-OMat, finite-difference Hessian to precondition DFT's relaxation, 2 runs (80 atoms): 40 to 42 s each on 4 vCPUs (AMD EPYC).", "VASP, rVV10 relaxation in a fixed cell for the elastic constants, unfinished (80 atoms, 5×5×5 k-mesh, spin-polarised): 5.0 h on 32 vCPUs (AMD EPYC).", "Together these used 160 vCPU-hours."]}}